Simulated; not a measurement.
{"formula": "KTl2YF6", "space_group": "P2_1/c", "property": "relaxed structure and formation energy", "method": {"name": "r²SCAN", "program": "our DFT code", "known_error": "On oxides and halides in our tests, it missed measured formation enthalpies by 0.07 eV per atom and volumes by 1% on average. Its competing phases and elements may have used any of our builds. Put on one zero, their energies agreed within 0.13 meV per atom in nine of ten, but about one magnetic run in fifty ended in another state."}, "notes": ["A learned potential took the relaxation's first steps, and DFT finished it. No distortion of lower symmetry was looked for, except any that an order of spins or orbitals brings, so the crystal may be unstable against one.", "The values with spin–orbit coupling rest on a further run, with no atom moved. All the others leave it out. In our tests on six compounds, our DFT code and VASP differed by 0.01 eV per atom on average in the coupling's effect on the formation energy.", "The hull is built from a list of measured and predicted phases of these elements, in the same method. Most of those were relaxed by a learned potential and then loosely by DFT, which in a few left the potential's cell as it was.", "In our tests the cohesive energies of 22 transition metals missed by 0.4 eV per atom on average, and a compound carries its elements' errors in proportion.", "Without spin–orbit coupling, which lowers free atoms of Tl, Pb, Bi and Po, the cohesive energy is too high.", "A label such as F1 counts that element's sites, in the structure's order.", "The formation energy is relative to bcc K, hcp Tl, hcp Y (ferromagnetic in r²SCAN, unlike the real metal; the moments lower that metal by about 40 meV per Y atom) and F₂ molecules.", "Our list of phases has no other structure of this formula, so none was compared.", "The gap of a halide in r²SCAN is typically 25 to 35% too narrow, by our tests.", "With spin–orbit coupling a gap in r²SCAN is usually too narrow, so it needn't be nearer the real one than the gap without."], "structure": {"cell": {"a": 6.333, "b": 6.721, "c": 11.106, "beta": 124.13}, "sites": [["K", "2a", 0, 0, 0], ["Tl", "4e", 0.2303, 0.0426, 0.7408], ["Y", "2d", 0.5, 0, 0.5], ["F", "4e", 0.1803, 0.169, 0.4702], ["F", "4e", 0.2596, 0.7368, 0.4367], ["F", "4e", 0.368, 0.0514, 0.2742]], "relaxed_in": "r²SCAN", "before_relaxation": {"source": "a calculated one from the Alexandria database", "space_group": "P2_1/c", "cell": {"a": 6.508, "b": 6.765, "c": 11.34, "beta": 124.47}, "sites": [["K", "2a", 0, 0, 0], ["Tl", "4e", 0.2356, 0.0403, 0.7462], ["Y", "2d", 0.5, 0, 0.5], ["F", "4e", 0.178, 0.1731, 0.4579], ["F", "4e", 0.2704, 0.7304, 0.4392], ["F", "4e", 0.3776, 0.0452, 0.2762]]}}, "values": {"formation_energy_eV_per_atom": -3.122, "energy_above_hull_meV_per_atom": 45, "cohesive_energy_eV_per_atom": 4.56, "band_gap_eV": 4.96, "gap_is_direct": false, "least_direct_gap_eV": 5.01, "density_g_per_cm3": 5.52, "volume_Å3_per_atom": 19.57, "magnetic_order": "none", "formation_energy_with_spin_orbit_eV_per_atom": -3.083, "band_gap_with_spin_orbit_eV": 4.73, "least_direct_gap_with_spin_orbit_eV": 4.77, "dimensions_of_bonding": 3, "is_polar": false, "nearest_neighbours_Å": {"Y–F": 2.18, "K–F": 2.61, "Tl–F": 2.72}, "neighbours": {"K": "6 F (2 at 2.61, 2 at 2.62 and 2 at 2.65 Å) [KF₆ octahedron, angles 82 to 98°]", "Tl": "6 F at 2.72 to 2.97 Å [1 more F at 3.36 Å]", "Y": "6 F at 2.18 Å [YF₆ octahedron]", "F1": "1 Y at 2.18 Å, 1 K at 2.61 Å and 2 Tl at 2.73 and 2.96 Å", "F2": "1 Y at 2.18 Å, 1 K at 2.65 Å and 2 Tl at 2.80 and 2.97 Å", "F3": "1 Y at 2.18 Å, 1 K at 2.62 Å and 2 Tl at 2.72 and 2.83 Å"}, "shortest_distances_of_other_pairs_Å": {"K–Tl": 3.79, "Tl–Y": 3.84}, "lowest_mixture_of_other_formulas": [{"formula": "KYF4", "space_group": "Pnma", "share_of_atoms": 0.6, "formation_energy_eV_per_atom": -4.022, "structure_is_by_analogy": true}, {"formula": "TlF", "space_group": "Pbcm", "share_of_atoms": 0.4, "formation_energy_eV_per_atom": -1.882, "structure_is_from": "the Materials Project"}], "energy_above_that_mixture_meV_per_atom": 45}, "notes_on_the_results": {"notes": ["Through its 6 F, Tl shares edges with 1 Tl and 2 Y, and corners with 4 Tl (Tl–F–Tl 103 to 117°) and 2 Y. Through its 6 F, Y shares edges with 4 Tl, and corners with 4 Tl. That count leaves out K.", "No moments survive from a start with parallel spins.", "The band gap is indirect, from a point near k = (0, 0.21, 0) to Γ. At their nearest, the two edges' k-points lie 0.19 Å⁻¹ apart. The least direct gap lies at Γ. Here k is in the reciprocal axes of the conventional cell."]}, "run_times": {"relaxation_and_ground_state": ["The learned potential PET-MAD, first guess at the structure, which DFT may not use (20 atoms): 11 s on 4 vCPUs (AMD EPYC).", "Our DFT code, r²SCAN single point, 2 runs (20 atoms, 24 k-points): 25 s (spin-polarised) and 29 s on 4 vCPUs (Intel Xeon).", "Our DFT code, r²SCAN single point (20 atoms, 96 k-points): 6 s on 16 vCPUs (AMD EPYC).", "Our DFT code, r²SCAN relaxation (20 atoms, 24 k-points, 7 steps): 34 s on 16 vCPUs (Intel Xeon).", "Our DFT code, r²SCAN single point with band energies, 2 runs (20 atoms, 24 k-points): 12 s (bands at 79 k-points) and 18 s (bands at 37 k-points) on 16 vCPUs (Intel Xeon).", "Our DFT code, r²SCAN+SOC single point with band energies, 2 runs (20 atoms, 24 k-points): 17 s (with a search for the band edges over many further k-points) and 21 s (bands at 14 k-points) on 16 vCPUs (Intel Xeon).", "Together these used 33 vCPU-minutes."]}}